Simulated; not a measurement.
{"compound": "ZnCl2", "formula": "Cl2Zn", "g_per_mol": 136.3, "ligands_with_charges_guessed_from_their_bond_lengths": {"Cl": "[Cl-]"}, "crystal": "The start is a measured structure (Winkler and Brehler, 1959, Naturwissenschaften 46 553; COD 1528212). As it's used here, it's in P2_1/c and is made of an endless framework, with 12 Cl2Zn in a primitive cell.", "method": "Plane-wave PAW DFT in VASP 6.6.1, at 520 eV, without spin–orbit coupling. rev-vdW-DF2 relaxed the crystal, with its cell and in its starting symmetry unless a mode at Γ proved clearly unstable, and the free molecule. r²SCAN-D4, r²SCAN+rVV10 and, in all but the dearest crystals, PBE0-D4 are single points on those structures. The compound is taken to stay this crystal and to evaporate whole: melting, other crystal forms, the loss of a ligand and decomposition weren't calculated, so a value doesn't show that it can be sublimed. Each molecule is in a cube that keeps it over 9 Å from its images, with a dipole correction. The crystal's k-mesh is 3×2×2 for its energies, in a primitive cell of 6.5×11.2×12.2 Å. PBE0's exact exchange is cut off at 7 Å in both phases. No other size of molecule was tried in the vapour. Every method shares rev-vdW-DF2's harmonic vibrations. The crystal has no thermal expansion or disorder, which overstates the entropy of sublimation and the pressure. The gas is ideal, with one conformer and any mirror image. Above its melting point the real pressure is the liquid's, which is lower. The vibrations come from finite differences, of 0.015 Å in the gas and 0.015 Å in the crystal, in a cell of 72 atoms at one k-point, with Phonopy and no dipole–dipole correction. Imaginary modes count as real, and none as under 8 cm⁻¹.", "known_errors": ["In a check against measurements, rev-vdW-DF2 met our marks for enthalpies and temperatures, but missed our mark for changes between like compounds. They're mostly halides, carbonyls, cyclopentadienyls and β-diketonates, with no amide or alkoxide. Some vibrations, single points and gases' shapes were redone after its first scores.", "On 69 measured crystals the enthalpy's mean error was 13% in rev-vdW-DF2, 13% in r²SCAN-D4, 19% in r²SCAN+rVV10 and 11% in PBE0-D4, with biases of +8%, +3%, +17% and +3%. Part of that is the measurements', as two of one compound differ by 13% on average, in the 39 that have several. In rev-vdW-DF2 the change between 92 like pairs was off by 14 kJ/mol (81% of its mean size), with the right sign in 40 of the 53 changes of 10 kJ/mol or more.", "On 29, the kelvins at which a measured pressure is reached were off by 8%, 12%, 8% and 12%, in that order of methods, and the pressures by a mean 1.0, 1.6, 1.0 and 1.7 powers of ten. For the 16 metal-organics, hypothetical packings included, log10 of the calculated pressure over the measured one averaged +1.2, +1.9, +0.1 and +2.4, and 9 M(acac)3's entropies of sublimation were 12 to 20% too high, which r²SCAN+rVV10's high enthalpies offset.", "Hypothetical packings were off by 24% in 25 enthalpies and 15% in 6 temperatures, in rev-vdW-DF2. The worst temperature, ZrBr4's, was off by -44%.", "A second DFT program, our DFT code, repeated 44 early crystals' static energies on the same structures. It differed by a mean 1.5% in r²SCAN+rVV10, but was always lower in rev-vdW-DF2: by 4 to 7% for compounds with carbon, and by up to 18% for halides.", "In small crystals, 680 eV (six tested) or finer grids (five) moved the static energies by 0.6% at most. Another 3 Å on the least vacuum and the mesh's least repeat (eleven) moved them by up to 0.3%, or 2% in SbI3. A larger cell for the vibrations moved six crystals' entropies by up to 1.6%, and their lowest optical modes by up to 7%, but in 39 whose first cell had forces of over 0.04 eV/Å it moved the entropy by up to 6%, and in 17 of those a low mode by 10 to 58%. ", "For a random 30 early molecules of over 35 atoms, a longer search of the gas's shapes, from another seed, gained at most 0.6 kJ/mol (0.3% of the static energy). "], "spin": {"net_unpaired_electrons": "0", "about": "No other spin of the crystal's own molecule was calculated."}, "sublimation": [{"change": "ZnCl2, crystal → ZnCl2, gas", "static_energy_kJ_per_mol": {"rev-vdW-DF2": 130.3, "r²SCAN-D4": 148.1, "r²SCAN+rVV10": 155.8, "PBE0-D4": 146.7, "range": "25.5 kJ/mol, 18% of their mean size"}, "enthalpy_at_298_K_kJ_per_mol": {"rev-vdW-DF2": 126.9, "r²SCAN-D4": 144.6, "r²SCAN+rVV10": 152.3, "PBE0-D4": 143.3, "range": "25.4 kJ/mol, 18% of their mean size"}, "entropy_at_298_K_and_1_bar_J_per_mol_K": 165, "zero_point_change_kJ_per_mol": -2.4}, {"change": "2 ZnCl2, crystal → Zn2Cl4 (the dimer), gas", "static_energy_kJ_per_mol": {"rev-vdW-DF2": 189.2, "r²SCAN-D4": 204.4, "r²SCAN+rVV10": 216.3, "PBE0-D4": 207.0, "range": "27.1 kJ/mol, 13% of their mean size"}, "enthalpy_at_298_K_kJ_per_mol": {"rev-vdW-DF2": 184.3, "r²SCAN-D4": 199.5, "r²SCAN+rVV10": 211.4, "PBE0-D4": 202.1, "range": "27.1 kJ/mol, 14% of their mean size"}, "entropy_at_298_K_and_1_bar_J_per_mol_K": 215, "zero_point_change_kJ_per_mol": -3.5}], "vapour_pressure_over_the_crystal": {"°C": [25, 250, 300, 350], "log10_Pa": {"r²SCAN-D4": [-11.7, 0.3, 1.3], "r²SCAN+rVV10": [-13.1, -1.7, -0.4, 0.7], "PBE0-D4": [-11.5, -0.8, 0.4, 1.5]}, "K_at_which_it_is_133_Pa_(1_Torr)": {"rev-vdW-DF2": 583, "r²SCAN-D4": 667, "r²SCAN+rVV10": 704, "PBE0-D4": 661, "range": "121 K, 19% of their mean size"}, "share_of_the_molecules_there": {"ZnCl2": {"rev-vdW-DF2": 1.0, "r²SCAN-D4": 0.98, "r²SCAN+rVV10": 0.98, "PBE0-D4": 0.99}, "Zn2Cl4 (the dimer)": {"rev-vdW-DF2": 0.0028, "r²SCAN-D4": 0.019, "r²SCAN+rVV10": 0.015, "PBE0-D4": 0.0083}}}, "parts_of_the_first_static_energy_kJ_per_mol": {"the_D4_term_of_r²SCAN-D4": 21.6, "the_D4_term_of_PBE0-D4": 49.9}, "in_rev-vdW-DF2": {"crystal": {"density_g_per_cm3": 3.079, "lowest_optical_modes_at_Γ_cm-1": "33 34 38 39 42 43 44 51 51 53 56 57", "space_group": "P2_1/c", "hall_symbol": "-P 2ybc", "cell_Å_and_degrees": [6.496, 11.157, 13.758, 90.0, 117.821, 90.0], "fractional_sites": "Zn 0.8562 0.6645 0.6860; Zn 0.3589 0.5001 0.6894; Zn 0.2343 0.1746 0.5680; Cl 0.9643 0.4960 0.6252; Cl 0.9557 0.8316 0.6208; Cl 0.4784 0.3368 0.6273; Cl 0.4620 0.6675 0.6249; Cl 0.9563 0.1703 0.6256; Cl 0.4556 0.0030 0.6225"}, "gas": {"ZnCl2": {"search": "The learned potential OrbMol-v2 relaxed 16 shaken starts, with its groups turned and its ligands swung about the metal. DFT relaxed the shape that it has in the crystal's start, and the potential's lowest. They ended within 0.3 kJ/mol.", "net_unpaired_electrons": 0, "ligand_atoms_at_bonding_distance": "Zn has 2 Cl", "dipole_D": 0.0, "symmetry_within_0.3_Å": {"symmetry_number": 2}, "lowest_modes_cm-1": "107 107 352 504", "structure_Å": "Zn 0.000 0.000 0.000; Cl 1.380 -1.325 0.792; Cl -1.380 1.325 -0.793"}, "Zn2Cl4 (the dimer)": {"search": "The learned potential OrbMol-v2 relaxed 32 shaken starts, with its groups turned and its ligands swung about the metal. DFT relaxed the shape that it has in the crystal's start, and the potential's lowest. They ended within 0.3 kJ/mol.", "net_unpaired_electrons": 0, "ligand_atoms_at_bonding_distance": "Zn has 3 Cl (×2)", "dipole_D": 0.0, "symmetry_within_0.3_Å": {"symmetry_number": 4}, "lowest_modes_cm-1": "25 54 63 88 112 120 217 254 279 296 419 432", "structure_Å": "Zn 1.025 -0.687 -0.957; Zn -1.025 0.687 0.957; Cl 2.402 -1.610 -2.242; Cl 1.050 1.287 0.201; Cl -2.402 1.610 2.242; Cl -1.050 -1.287 -0.201"}}}, "run_times": ["rev-vdW-DF2 relaxation of a crystal and its cell in VASP (36 atoms): 568 s on 16 vCPUs (AMD EPYC).", "rev-vdW-DF2 force constants of a crystal by finite differences in VASP (72 atoms): 4,146 s on 16 vCPUs (AMD EPYC).", "phonons and free energies from the force constants, in Phonopy (36 atoms): 3 s on 4 vCPUs (AMD EPYC).", "single points on a crystal, up to r²SCAN+rVV10, in VASP (36 atoms): 389 s on 16 vCPUs (AMD EPYC).", "single points on a crystal, up to PBE0, in VASP (36 atoms): 4,387 s on 32 vCPUs (AMD EPYC).", "a search of a molecule's shapes, with the learned potential OrbMol-v2, 2 runs (3 to 6 atoms): 11 to 17 s each on 8 vCPUs (AMD EPYC).", "rev-vdW-DF2 relaxation of a molecule in VASP, 4 runs (3 to 6 atoms): 90 to 673 s each on 16 vCPUs (AMD EPYC).", "rev-vdW-DF2 force constants of a molecule by finite differences in VASP, 2 runs (3 to 6 atoms): 464 to 479 s each on 16 vCPUs (AMD EPYC, Intel Xeon).", "single points on a molecule, up to r²SCAN+rVV10, in VASP, 2 runs (3 to 6 atoms): 202 to 242 s each on 16 vCPUs (AMD EPYC).", "single points on a molecule, up to PBE0, in VASP, 2 runs (3 to 6 atoms): 74 to 127 s each on 16 vCPUs (Intel Xeon)."]}